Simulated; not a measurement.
{"material": "amorphous In₂Zn₂O₅ on GaN", "family": "amorphous insulators on GaN and silicon carbide", "design": {"channel": "GaN", "host": "Zn", "guest": "In", "share": 0.5, "nitrogen": 0}, "what": "one periodic stack of amorphous In₂Zn₂O₅ and GaN(0001), with two interfaces", "formula": "Ga120In30Zn30H18N120O84", "method": "Quenched from the melt with the learned potential PET-MAD, and partly relaxed in r²SCAN with the channel's inner planes held. The barriers use this stack's line-up, HSE06 edges for the channel, and dielectric-dependent PBE0 edges for the vibrating glass. The channel is two mirrored halves, whose backs are capped with hydrogen and face each other across a gap.", "check_against_measurements": {"summary": "Barriers for holes were compared with 18 photoemission values from three groups, mostly of simple oxides on GaN. A change of insulator within one group's values was 0.63 eV off, against 1.03 eV for predicting no change, but among the metal oxides alone it was hardly better than predicting no change. Barriers for electrons failed the same check (1.6 eV off, no better than no change), and oxynitrides, the interface's own dipole and the other properties are unchecked.", "properties": {"barrier for holes": {"bar": "missed, with an error in a change of 0.63 eV, where 0.5 was allowed and predicting no change gives 1.03", "least_change_taken_as_resolved": "0.65 eV"}}, "failed": {"barrier for electrons": "an error in a change of 1.63 eV, against a bar of 0.50 and 1.60 for predicting no change"}}, "known_limit": "Against 12 measured cases on GaN and SiC, ten of this method's conduction edges were within about 0.8 eV, as often high as low. MgO's was about 3 eV too low, and that of an oxide of Al and Ti 1.5 eV too high. So a change in the barrier for electrons between insulators was no better than predicting none.", "caveats": ["By our own rule, a cell is partly crystallised if its cations' strongest Bragg peak is over half a perfect crystal's. Glassy ones have 0.15 to 0.4 of it, and some lie between.", "The hybrid's gaps of these glasses can miss those of real films by about 2 eV either way. Silica's is 9.9 eV against a measured 8.9 (Afanas'ev and Stesmans, 2000), and MgO's barriers on GaN are 2.3 eV for holes and 0.1 for electrons, against a measured 1.2 and 2.8 (Supardan and colleagues, 2019)."], "against_photoemission": "This very pair wasn't compared. In the check's ZnO on GaN, the barrier for holes is 0.71 eV below one group's measured value. This design may miss by another amount.", "quench_ps": 14.1, "partly_crystallised": false, "strongest_bragg_peak_of_the_cations": 0.403, "barriers_ev": {"electrons": -1.409, "holes": 0.692}, "r2scan_gap_at_one_k_point_ev": 1.406, "largest_force_left_ev_angstrom": 0.056, "structure_from_learned_potential": {"lattice_angstrom": [[9.567, 5.524, 0.0], [-9.567, 5.524, 0.0], [0.0, 0.0, 48.547]], "sites_fractional": [["Ga", 0.9972, 0.4997, 0.579], ["Ga", 0.1677, 0.8347, 0.5785], ["Ga", 0.0023, 0.0018, 0.5773], ["Ga", 0.1698, 0.3411, 0.577], ["Ga", 0.3358, 0.6737, 0.5773], ["Ga", 0.3351, 0.1691, 0.5773], ["Ga", 0.5039, 0.5009, 0.5784], ["Ga", 0.6688, 0.8344, 0.5782], ["Ga", 0.5032, 0.0009, 0.5774], ["Ga", 0.6654, 0.3328, 0.5797], ["Ga", 0.8331, 0.6644, 0.579], ["Ga", 0.8354, 0.1656, 0.5777], ["N", 0.1647, 0.6669, 0.5651], ["N", 0.334, 0.0006, 0.565], ["N", 0.1688, 0.1717, 0.5647], ["N", 0.3388, 0.5062, 0.5648], ["N", 0.5034, 0.8359, 0.5641], ["N", 0.5015, 0.3345, 0.5648], ["N", 0.6688, 0.6672, 0.565], ["N", 0.8352, 0.9995, 0.5643], ["N", 0.6687, 0.169, 0.5649], ["N", 0.8314, 0.4981, 0.5653], ["N", 0.0004, 0.8324, 0.5652], ["N", 0.0009, 0.336, 0.5647], ["Ga", 0.166, 0.6664, 0.5248], ["Ga", 0.3333, 0.9998, 0.5247], ["Ga", 0.1669, 0.1674, 0.5245], ["Ga", 0.3346, 0.501, 0.5246], ["Ga", 0.5007, 0.8337, 0.5243], ["Ga", 0.5008, 0.3337, 0.5247], ["Ga", 0.6671, 0.6667, 0.5249], ["Ga", 0.8333, 0.9998, 0.5244], ["Ga", 0.6671, 0.1676, 0.5248], ["Ga", 0.833, 0.4995, 0.5251], ["Ga", 0.9999, 0.8327, 0.5249], ["Ga", 1.0, 0.3338, 0.5246], ["N", 0.0, 0.5, 0.5113], ["N", 0.1667, 0.8333, 0.5113], ["N", 0.0, 0.0, 0.5113], ["N", 0.1667, 0.3333, 0.5113], ["N", 0.3333, 0.6667, 0.5113], ["N", 0.3333, 0.1667, 0.5113], ["N", 0.5, 0.5, 0.5113], ["N", 0.6667, 0.8333, 0.5113], ["N", 0.5, 0.0, 0.5113], ["N", 0.6667, 0.3333, 0.5113], ["N", 0.8333, 0.6667, 0.5113], ["N", 0.8333, 0.1667, 0.5113], ["Ga", 0.0, 0.5, 0.4709], ["Ga", 0.1667, 0.8333, 0.4709], ["Ga", 0.0, 0.0, 0.4709], ["Ga", 0.1667, 0.3333, 0.4709], ["Ga", 0.3333, 0.6667, 0.4709], ["Ga", 0.3333, 0.1667, 0.4709], ["Ga", 0.5, 0.5, 0.4709], ["Ga", 0.6667, 0.8333, 0.4709], ["Ga", 0.5, 0.0, 0.4709], ["Ga", 0.6667, 0.3333, 0.4709], ["Ga", 0.8333, 0.6667, 0.4709], ["Ga", 0.8333, 0.1667, 0.4709], ["N", 0.1667, 0.6667, 0.4578], ["N", 0.3333, 1.0, 0.4578], ["N", 0.1667, 0.1667, 0.4578], ["N", 0.3333, 0.5, 0.4578], ["N", 0.5, 0.8333, 0.4578], ["N", 0.5, 0.3333, 0.4578], ["N", 0.6667, 0.6667, 0.4578], ["N", 0.8333, 1.0, 0.4578], ["N", 0.6667, 0.1667, 0.4578], ["N", 0.8333, 0.5, 0.4578], ["N", 0.0, 0.8333, 0.4578], ["N", 1.0, 0.3333, 0.4578], ["Ga", 0.1667, 0.6667, 0.4175], ["Ga", 0.3333, 1.0, 0.4175], ["Ga", 0.1667, 0.1667, 0.4175], ["Ga", 0.3333, 0.5, 0.4175], ["Ga", 0.5, 0.8333, 0.4175], ["Ga", 0.5, 0.3333, 0.4175], ["Ga", 0.6667, 0.6667, 0.4175], ["Ga", 0.8333, 1.0, 0.4175], ["Ga", 0.6667, 0.1667, 0.4175], ["Ga", 0.8333, 0.5, 0.4175], ["Ga", 0.0, 0.8333, 0.4175], ["Ga", 1.0, 0.3333, 0.4175], ["N", 0.0, 0.5, 0.4043], ["N", 0.1667, 0.8333, 0.4043], ["N", 0.0, 0.0, 0.4043], ["N", 0.1667, 0.3333, 0.4043], ["N", 0.3333, 0.6667, 0.4043], ["N", 0.3333, 0.1667, 0.4043], ["N", 0.5, 0.5, 0.4043], ["N", 0.6667, 0.8333, 0.4043], ["N", 0.5, 0.0, 0.4043], ["N", 0.6667, 0.3333, 0.4043], ["N", 0.8333, 0.6667, 0.4043], ["N", 0.8333, 0.1667, 0.4043], ["Ga", 0.0, 0.5, 0.364], ["Ga", 0.1667, 0.8333, 0.364], ["Ga", 0.0, 0.0, 0.364], ["Ga", 0.1667, 0.3333, 0.364], ["Ga", 0.3333, 0.6667, 0.364], ["Ga", 0.3333, 0.1667, 0.364], ["Ga", 0.5, 0.5, 0.364], ["Ga", 0.6667, 0.8333, 0.364], ["Ga", 0.5, 0.0, 0.364], ["Ga", 0.6667, 0.3333, 0.364], ["Ga", 0.8333, 0.6667, 0.364], ["Ga", 0.8333, 0.1667, 0.364], ["N", 0.1667, 0.6667, 0.3508], ["N", 0.3333, 1.0, 0.3508], ["N", 0.1667, 0.1667, 0.3508], ["N", 0.3333, 0.5, 0.3508], ["N", 0.5, 0.8333, 0.3508], ["N", 0.5, 0.3333, 0.3508], ["N", 0.6667, 0.6667, 0.3508], ["N", 0.8333, 1.0, 0.3508], ["N", 0.6667, 0.1667, 0.3508], ["N", 0.8333, 0.5, 0.3508], ["N", 0.0, 0.8333, 0.3508], ["N", 1.0, 0.3333, 0.3508], ["H", 0.3333, 1.0, 0.3298], ["H", 0.1667, 0.1667, 0.3298], ["H", 0.3333, 0.5, 0.3298], ["H", 0.5, 0.8333, 0.3298], ["H", 0.6667, 0.6667, 0.3298], ["H", 0.6667, 0.1667, 0.3298], ["H", 0.8333, 0.5, 0.3298], ["H", 0.0, 0.8333, 0.3298], ["H", 1.0, 0.3333, 0.3298], ["Ga", 0.0046, 0.5012, 0.0004], ["Ga", 0.1672, 0.834, 0.9993], ["Ga", 0.9994, 0.9978, 0.9986], ["Ga", 0.1682, 0.3354, 0.0005], ["Ga", 0.3344, 0.6691, 0.9977], ["Ga", 0.3367, 0.1691, 0.0005], ["Ga", 0.5042, 0.5053, 0.0002], ["Ga", 0.6683, 0.8361, 0.9999], ["Ga", 0.5015, 0.0005, 0.9996], ["Ga", 0.6676, 0.333, 0.0008], ["Ga", 0.8319, 0.6645, 0.0013], ["Ga", 0.8354, 0.168, 0.9993], ["N", 0.1693, 0.6691, 0.0128], ["N", 0.3337, 0.0012, 0.0129], ["N", 0.1669, 0.1657, 0.0123], ["N", 0.3356, 0.5037, 0.0128], ["N", 0.5001, 0.8334, 0.0128], ["N", 0.5012, 0.3363, 0.0133], ["N", 0.6679, 0.6696, 0.0138], ["N", 0.8361, 0.001, 0.0129], ["N", 0.6682, 0.1665, 0.0133], ["N", 0.836, 0.4991, 0.0134], ["N", 0.0001, 0.8329, 0.0131], ["N", 0.0021, 0.3346, 0.0135], ["Ga", 0.1677, 0.6673, 0.053], ["Ga", 0.3335, 0.9999, 0.0531], ["Ga", 0.1663, 0.1663, 0.053], ["Ga", 0.3338, 0.5011, 0.053], ["Ga", 0.4996, 0.8329, 0.0529], ["Ga", 0.5001, 0.334, 0.0535], ["Ga", 0.6668, 0.6674, 0.0536], ["Ga", 0.8339, 0.0002, 0.053], ["Ga", 0.667, 0.1663, 0.0532], ["Ga", 0.834, 0.4998, 0.0535], ["Ga", 0.0003, 0.8338, 0.0532], ["Ga", 0.0, 0.3333, 0.0534], ["N", 0.0, 0.5, 0.0667], ["N", 0.1667, 0.8333, 0.0667], ["N", 0.0, 0.0, 0.0667], ["N", 0.1667, 0.3333, 0.0667], ["N", 0.3333, 0.6667, 0.0667], ["N", 0.3333, 0.1667, 0.0667], ["N", 0.5, 0.5, 0.0667], ["N", 0.6667, 0.8333, 0.0667], ["N", 0.5, 0.0, 0.0667], ["N", 0.6667, 0.3333, 0.0667], ["N", 0.8333, 0.6667, 0.0667], ["N", 0.8333, 0.1667, 0.0667], ["Ga", 0.0, 0.5, 0.107], ["Ga", 0.1667, 0.8333, 0.107], ["Ga", 0.0, 0.0, 0.107], ["Ga", 0.1667, 0.3333, 0.107], ["Ga", 0.3333, 0.6667, 0.107], ["Ga", 0.3333, 0.1667, 0.107], ["Ga", 0.5, 0.5, 0.107], ["Ga", 0.6667, 0.8333, 0.107], ["Ga", 0.5, 0.0, 0.107], ["Ga", 0.6667, 0.3333, 0.107], ["Ga", 0.8333, 0.6667, 0.107], ["Ga", 0.8333, 0.1667, 0.107], ["N", 0.1667, 0.6667, 0.1202], ["N", 0.3333, 1.0, 0.1202], ["N", 0.1667, 0.1667, 0.1202], ["N", 0.3333, 0.5, 0.1202], ["N", 0.5, 0.8333, 0.1202], ["N", 0.5, 0.3333, 0.1202], ["N", 0.6667, 0.6667, 0.1202], ["N", 0.8333, 1.0, 0.1202], ["N", 0.6667, 0.1667, 0.1202], ["N", 0.8333, 0.5, 0.1202], ["N", 0.0, 0.8333, 0.1202], ["N", 1.0, 0.3333, 0.1202], ["Ga", 0.1667, 0.6667, 0.1605], ["Ga", 0.3333, 1.0, 0.1605], ["Ga", 0.1667, 0.1667, 0.1605], ["Ga", 0.3333, 0.5, 0.1605], ["Ga", 0.5, 0.8333, 0.1605], ["Ga", 0.5, 0.3333, 0.1605], ["Ga", 0.6667, 0.6667, 0.1605], ["Ga", 0.8333, 1.0, 0.1605], ["Ga", 0.6667, 0.1667, 0.1605], ["Ga", 0.8333, 0.5, 0.1605], ["Ga", 0.0, 0.8333, 0.1605], ["Ga", 1.0, 0.3333, 0.1605], ["N", 0.0, 0.5, 0.1737], ["N", 0.1667, 0.8333, 0.1737], ["N", 0.0, 0.0, 0.1737], ["N", 0.1667, 0.3333, 0.1737], ["N", 0.3333, 0.6667, 0.1737], ["N", 0.3333, 0.1667, 0.1737], ["N", 0.5, 0.5, 0.1737], ["N", 0.6667, 0.8333, 0.1737], ["N", 0.5, 0.0, 0.1737], ["N", 0.6667, 0.3333, 0.1737], ["N", 0.8333, 0.6667, 0.1737], ["N", 0.8333, 0.1667, 0.1737], ["Ga", 0.0, 0.5, 0.214], ["Ga", 0.1667, 0.8333, 0.214], ["Ga", 0.0, 0.0, 0.214], ["Ga", 0.1667, 0.3333, 0.214], ["Ga", 0.3333, 0.6667, 0.214], ["Ga", 0.3333, 0.1667, 0.214], ["Ga", 0.5, 0.5, 0.214], ["Ga", 0.6667, 0.8333, 0.214], ["Ga", 0.5, 0.0, 0.214], ["Ga", 0.6667, 0.3333, 0.214], ["Ga", 0.8333, 0.6667, 0.214], ["Ga", 0.8333, 0.1667, 0.214], ["N", 0.1667, 0.6667, 0.2272], ["N", 0.3333, 1.0, 0.2272], ["N", 0.1667, 0.1667, 0.2272], ["N", 0.3333, 0.5, 0.2272], ["N", 0.5, 0.8333, 0.2272], ["N", 0.5, 0.3333, 0.2272], ["N", 0.6667, 0.6667, 0.2272], ["N", 0.8333, 1.0, 0.2272], ["N", 0.6667, 0.1667, 0.2272], ["N", 0.8333, 0.5, 0.2272], ["N", 0.0, 0.8333, 0.2272], ["N", 1.0, 0.3333, 0.2272], ["H", 0.3333, 1.0, 0.2482], ["H", 0.1667, 0.1667, 0.2482], ["H", 0.3333, 0.5, 0.2482], ["H", 0.5, 0.8333, 0.2482], ["H", 0.6667, 0.6667, 0.2482], ["H", 0.6667, 0.1667, 0.2482], ["H", 0.8333, 0.5, 0.2482], ["H", 0.0, 0.8333, 0.2482], ["H", 1.0, 0.3333, 0.2482], ["O", 0.3741, 0.354, 0.8093], ["O", 0.6722, 0.8412, 0.9616], ["In", 0.506, 0.8492, 0.9379], ["O", 0.749, 0.7303, 0.7104], ["O", 0.4871, 0.505, 0.7572], ["O", 0.8649, 0.3524, 0.9139], ["In", 0.8248, 0.1446, 0.8348], ["O", 0.3293, 0.3403, 0.9015], ["O", 0.0567, 0.6499, 0.7946], ["In", 0.1707, 0.6863, 0.9348], ["O", 0.3323, 0.6871, 0.9598], ["O", 0.3145, 0.2801, 0.6665], ["Zn", 0.3518, 0.5278, 0.6292], ["O", 0.6357, 0.0455, 0.8098], ["O", 0.1808, 0.3476, 0.9625], ["O", 0.5318, 0.837, 0.8537], ["O", 0.8811, 0.4936, 0.7035], ["Zn", 0.5356, 0.6915, 0.7662], ["O", 0.691, 0.9848, 0.9144], ["O", 0.6613, 0.8809, 0.7582], ["Zn", 0.9807, 0.3323, 0.6379], ["In", 0.3313, 0.6946, 0.878], ["O", 0.8526, 0.2466, 0.7703], ["O", 0.0842, 0.0416, 0.6977], ["Zn", 0.1342, 0.8007, 0.8211], ["In", 0.139, 0.155, 0.8894], ["O", 0.0015, 0.1681, 0.9145], ["In", 0.6142, 0.3057, 0.8669], ["O", 0.9049, 0.2155, 0.7153], ["Zn", 0.3417, 0.9991, 0.6319], ["O", 0.3593, 0.5344, 0.8529], ["O", 0.3455, 0.8402, 0.9095], ["O", 0.2975, 0.9648, 0.8042], ["Zn", 0.9531, 0.8014, 0.9419], ["O", 0.8571, 0.1728, 0.9623], ["In", 0.6717, 0.6745, 0.6426], ["In", 0.0172, 0.3325, 0.9383], ["O", 0.3338, 0.1666, 0.6158], ["In", 0.0829, 0.2314, 0.6983], ["Zn", 0.1268, 0.9976, 0.7365], ["O", 0.5966, 0.1051, 0.7281], ["O", 0.0286, 0.7886, 0.7283], ["Zn", 0.1921, 0.0148, 0.9445], ["O", 0.1814, 0.3633, 0.6153], ["O", 0.1547, 0.8372, 0.9612], ["O", 0.848, 0.8563, 0.6575], ["Zn", 0.359, 0.0113, 0.8914], ["O", 0.442, 0.1186, 0.8523], ["In", 0.6998, 0.8543, 0.8836], ["In", 0.7201, 0.5318, 0.713], ["Zn", 0.7576, 0.1569, 0.6889], ["Zn", 0.3027, 0.3529, 0.7721], ["O", 0.0891, 0.5609, 0.7427], ["O", 0.4286, 0.0948, 0.6655], ["O", 0.1967, 0.0173, 0.9052], ["O", 0.014, 0.5025, 0.9617], ["O", 0.0186, 0.0039, 0.6151], ["In", 0.4961, 0.52, 0.884], ["In", 0.0963, 0.6744, 0.702], ["O", 0.8089, 0.6438, 0.9636], ["O", 0.2496, 0.4262, 0.7112], ["O", 0.9997, 0.7184, 0.6667], ["Zn", 0.5213, 0.8478, 0.6374], ["O", 0.6665, 0.8312, 0.616], ["Zn", 0.6629, 0.6772, 0.9436], ["Zn", 0.9353, 0.8362, 0.691], ["In", 0.8502, 0.5068, 0.65], ["O", 0.3364, 0.6874, 0.6154], ["O", 0.1472, 0.3679, 0.7872], ["O", 0.6832, 0.6874, 0.7985], ["O", 0.2674, 0.2103, 0.7459], ["Zn", 0.4456, 0.9779, 0.6993], ["Zn", 0.9906, 0.8303, 0.634], ["O", 0.6613, 0.331, 0.9629], ["O", 0.3078, 0.0181, 0.719], ["O", 0.5411, 0.1633, 0.905], ["Zn", 0.7991, 0.8739, 0.7352], ["O", 0.5032, 0.9968, 0.6155], ["Zn", 0.8371, 0.6446, 0.8923], ["Zn", 0.3912, 0.3896, 0.7212], ["Zn", 0.8537, 0.8804, 0.7903], ["Zn", 0.9848, 0.178, 0.7733], ["O", 0.6531, 0.4275, 0.8275], ["O", 0.1516, 0.5405, 0.901], ["In", 0.6591, 0.0661, 0.767], ["O", 0.9995, 0.9813, 0.9599], ["Zn", 0.5212, 0.1679, 0.9442], ["O", 0.3484, 0.1793, 0.961], ["Zn", 0.6731, 0.1593, 0.6343], ["O", 0.5313, 0.3466, 0.7138], ["O", 0.0075, 0.1929, 0.6583], ["O", 0.655, 0.3227, 0.6179], ["O", 0.1408, 0.5586, 0.6676], ["O", 0.9743, 0.6602, 0.9203], ["In", 0.5008, 0.3216, 0.6448], ["O", 0.8111, 0.3056, 0.6603], ["O", 0.5039, 0.4953, 0.617], ["O", 0.8322, 0.6567, 0.6172], ["O", 0.7972, 0.7746, 0.9127], ["O", 0.6642, 0.6762, 0.8573], ["In", 0.6166, 0.454, 0.7847], ["O", 0.3244, 0.7792, 0.7025], ["In", 0.1647, 0.1853, 0.6349], ["O", 0.5214, 0.2343, 0.7817], ["O", 0.022, 0.3401, 0.8444], ["O", 0.915, 0.591, 0.8624], ["In", 0.5243, 0.6828, 0.8264], ["O", 0.5109, 0.5184, 0.9618], ["Zn", 0.7213, 0.1613, 0.9029], ["O", 0.8382, 0.1593, 0.6152], ["In", 0.8914, 0.3778, 0.7369], ["O", 0.4777, 0.6608, 0.6584], ["In", 0.326, 0.6067, 0.6881], ["O", 0.499, 0.0042, 0.962], ["O", 0.2586, 0.787, 0.8488], ["In", 0.971, 0.4435, 0.8748], ["O", 0.6669, 0.5039, 0.6653], ["O", 0.5013, 0.6897, 0.905], ["In", 0.8272, 0.4798, 0.9419], ["In", 0.8037, 0.6347, 0.833], ["O", 0.6477, 0.4661, 0.8947], ["O", 0.962, 0.9936, 0.7569], ["In", 0.1819, 0.5734, 0.7812], ["O", 0.1778, 0.1605, 0.8469], ["In", 0.2045, 0.3542, 0.8307], ["O", 0.394, 0.6782, 0.7933], ["Zn", 0.2852, 0.1113, 0.687], ["O", 0.1716, 0.8366, 0.6177], ["O", 0.9206, 0.0684, 0.8073], ["Zn", 0.1643, 0.6652, 0.6342], ["Zn", 0.8518, 0.018, 0.9411], ["In", 0.4558, 0.1797, 0.742], ["O", 0.9944, 0.5002, 0.6176], ["Zn", 0.9949, 0.9996, 0.8376], ["In", 0.3671, 0.1667, 0.8158], ["O", 0.9661, 0.8302, 0.8201], ["O", 0.8658, 0.0142, 0.8623], ["Zn", 0.9827, 0.6664, 0.7597], ["O", 0.7824, 0.5086, 0.756], ["Zn", 0.8286, 0.0089, 0.6419], ["In", 0.4446, 0.9431, 0.8304], ["O", 0.657, 0.0065, 0.6628], ["O", 0.7644, 0.2448, 0.8643], ["In", 0.3481, 0.3551, 0.943]]}, "structure_after_r2scan": {"lattice_angstrom": [[9.567, 5.524, 0.0], [-9.567, 5.524, 0.0], [0.0, 0.0, 48.547]], "sites_fractional": [["Ga", 0.9955, 0.4966, 0.5787], ["Ga", 0.1654, 0.8314, 0.5786], ["Ga", 0.9996, 0.9979, 0.5773], ["Ga", 0.1674, 0.3378, 0.577], ["Ga", 0.3338, 0.671, 0.5774], ["Ga", 0.3332, 0.1659, 0.5774], ["Ga", 0.5016, 0.4974, 0.5785], ["Ga", 0.6667, 0.8307, 0.578], ["Ga", 0.5013, 0.9981, 0.5773], ["Ga", 0.6635, 0.3297, 0.5796], ["Ga", 0.8306, 0.6607, 0.5789], ["Ga", 0.8335, 0.1624, 0.5774], ["N", 0.1632, 0.6644, 0.5651], ["N", 0.332, 0.9978, 0.565], ["N", 0.1668, 0.1684, 0.565], ["N", 0.3366, 0.5033, 0.5651], ["N", 0.5015, 0.833, 0.5641], ["N", 0.4996, 0.3314, 0.5648], ["N", 0.6666, 0.6636, 0.565], ["N", 0.8332, 0.9961, 0.5642], ["N", 0.667, 0.1663, 0.5649], ["N", 0.8296, 0.4951, 0.5653], ["N", 0.9984, 0.8292, 0.5653], ["N", 0.9993, 0.3332, 0.5647], ["Ga", 0.1658, 0.6663, 0.5248], ["Ga", 0.333, 0.9995, 0.5246], ["Ga", 0.1667, 0.167, 0.5245], ["Ga", 0.3344, 0.5008, 0.5247], ["Ga", 0.5005, 0.8334, 0.5243], ["Ga", 0.5006, 0.3334, 0.5247], ["Ga", 0.6669, 0.6664, 0.5248], ["Ga", 0.8331, 0.9994, 0.5244], ["Ga", 0.6668, 0.1672, 0.5248], ["Ga", 0.8326, 0.4992, 0.525], ["Ga", 0.9996, 0.8323, 0.5249], ["Ga", 0.9997, 0.3336, 0.5246], ["N", 0.0, 0.5, 0.5113], ["N", 0.1667, 0.8333, 0.5113], ["N", 0.0, 0.0, 0.5113], ["N", 0.1667, 0.3333, 0.5113], ["N", 0.3333, 0.6667, 0.5113], ["N", 0.3333, 0.1667, 0.5113], ["N", 0.5, 0.5, 0.5113], ["N", 0.6667, 0.8333, 0.5113], ["N", 0.5, 0.0, 0.5113], ["N", 0.6667, 0.3333, 0.5113], ["N", 0.8333, 0.6667, 0.5113], ["N", 0.8333, 0.1667, 0.5113], ["Ga", 0.0, 0.5, 0.4709], ["Ga", 0.1667, 0.8333, 0.4709], ["Ga", 0.0, 0.0, 0.4709], ["Ga", 0.1667, 0.3333, 0.4709], ["Ga", 0.3333, 0.6667, 0.4709], ["Ga", 0.3333, 0.1667, 0.4709], ["Ga", 0.5, 0.5, 0.4709], ["Ga", 0.6667, 0.8333, 0.4709], ["Ga", 0.5, 0.0, 0.4709], ["Ga", 0.6667, 0.3333, 0.4709], ["Ga", 0.8333, 0.6667, 0.4709], ["Ga", 0.8333, 0.1667, 0.4709], ["N", 0.1667, 0.6667, 0.4578], ["N", 0.3333, 1.0, 0.4578], ["N", 0.1667, 0.1667, 0.4578], ["N", 0.3333, 0.5, 0.4578], ["N", 0.5, 0.8333, 0.4578], ["N", 0.5, 0.3333, 0.4578], ["N", 0.6667, 0.6667, 0.4578], ["N", 0.8333, 1.0, 0.4578], ["N", 0.6667, 0.1667, 0.4578], ["N", 0.8333, 0.5, 0.4578], ["N", 0.0, 0.8333, 0.4578], ["N", 1.0, 0.3333, 0.4578], ["Ga", 0.1667, 0.6667, 0.4175], ["Ga", 0.3333, 1.0, 0.4175], ["Ga", 0.1667, 0.1667, 0.4175], ["Ga", 0.3333, 0.5, 0.4175], ["Ga", 0.5, 0.8333, 0.4175], ["Ga", 0.5, 0.3333, 0.4175], ["Ga", 0.6667, 0.6667, 0.4175], ["Ga", 0.8333, 1.0, 0.4175], ["Ga", 0.6667, 0.1667, 0.4175], ["Ga", 0.8333, 0.5, 0.4175], ["Ga", 0.0, 0.8333, 0.4175], ["Ga", 1.0, 0.3333, 0.4175], ["N", 0.0, 0.5, 0.4043], ["N", 0.1667, 0.8333, 0.4043], ["N", 0.0, 0.0, 0.4043], ["N", 0.1667, 0.3333, 0.4043], ["N", 0.3333, 0.6667, 0.4043], ["N", 0.3333, 0.1667, 0.4043], ["N", 0.5, 0.5, 0.4043], ["N", 0.6667, 0.8333, 0.4043], ["N", 0.5, 0.0, 0.4043], ["N", 0.6667, 0.3333, 0.4043], ["N", 0.8333, 0.6667, 0.4043], ["N", 0.8333, 0.1667, 0.4043], ["Ga", 0.0, 0.5, 0.364], ["Ga", 0.1667, 0.8333, 0.364], ["Ga", 0.0, 0.0, 0.364], ["Ga", 0.1667, 0.3333, 0.364], ["Ga", 0.3333, 0.6667, 0.364], ["Ga", 0.3333, 0.1667, 0.364], ["Ga", 0.5, 0.5, 0.364], ["Ga", 0.6667, 0.8333, 0.364], ["Ga", 0.5, 0.0, 0.364], ["Ga", 0.6667, 0.3333, 0.364], ["Ga", 0.8333, 0.6667, 0.364], ["Ga", 0.8333, 0.1667, 0.364], ["N", 0.1667, 0.6667, 0.3508], ["N", 0.3333, 1.0, 0.3508], ["N", 0.1667, 0.1667, 0.3508], ["N", 0.3333, 0.5, 0.3508], ["N", 0.5, 0.8333, 0.3508], ["N", 0.5, 0.3333, 0.3508], ["N", 0.6667, 0.6667, 0.3508], ["N", 0.8333, 1.0, 0.3508], ["N", 0.6667, 0.1667, 0.3508], ["N", 0.8333, 0.5, 0.3508], ["N", 0.0, 0.8333, 0.3508], ["N", 1.0, 0.3333, 0.3508], ["H", 0.3333, 1.0, 0.3298], ["H", 0.1667, 0.1667, 0.3298], ["H", 0.3333, 0.5, 0.3298], ["H", 0.5, 0.8333, 0.3298], ["H", 0.6667, 0.6667, 0.3298], ["H", 0.6667, 0.1667, 0.3298], ["H", 0.8333, 0.5, 0.3298], ["H", 0.0, 0.8333, 0.3298], ["H", 1.0, 0.3333, 0.3298], ["Ga", 0.0036, 0.5016, 0.0006], ["Ga", 0.1661, 0.8345, 0.9995], ["Ga", 0.9981, 0.9978, 0.9987], ["Ga", 0.1669, 0.3357, 0.0006], ["Ga", 0.3332, 0.6693, 0.9979], ["Ga", 0.3357, 0.1693, 0.0006], ["Ga", 0.5027, 0.5049, 0.0001], ["Ga", 0.6672, 0.8362, 0.0], ["Ga", 0.5007, 0.0006, 0.9997], ["Ga", 0.6665, 0.3332, 0.0009], ["Ga", 0.8308, 0.6648, 0.0014], ["Ga", 0.8346, 0.1687, 0.9994], ["N", 0.1683, 0.6696, 0.0128], ["N", 0.3332, 0.0016, 0.0128], ["N", 0.1659, 0.166, 0.0123], ["N", 0.3346, 0.5038, 0.0127], ["N", 0.4994, 0.8336, 0.0128], ["N", 0.5003, 0.3365, 0.0133], ["N", 0.6667, 0.6696, 0.0137], ["N", 0.835, 0.0014, 0.0128], ["N", 0.6674, 0.1668, 0.0133], ["N", 0.8351, 0.4995, 0.0134], ["N", 0.9991, 0.8331, 0.0131], ["N", 0.0013, 0.3351, 0.0135], ["Ga", 0.1675, 0.6673, 0.0531], ["Ga", 0.3334, 1.0, 0.0532], ["Ga", 0.1661, 0.1662, 0.053], ["Ga", 0.3337, 0.5013, 0.053], ["Ga", 0.4996, 0.8331, 0.053], ["Ga", 0.5, 0.334, 0.0535], ["Ga", 0.6664, 0.6673, 0.0536], ["Ga", 0.8337, 0.0002, 0.053], ["Ga", 0.6669, 0.1663, 0.0533], ["Ga", 0.8338, 0.4998, 0.0536], ["Ga", 0.0002, 0.8337, 0.0532], ["Ga", 0.9999, 0.3334, 0.0535], ["N", 0.0, 0.5, 0.0667], ["N", 0.1667, 0.8333, 0.0667], ["N", 0.0, 0.0, 0.0667], ["N", 0.1667, 0.3333, 0.0667], ["N", 0.3333, 0.6667, 0.0667], ["N", 0.3333, 0.1667, 0.0667], ["N", 0.5, 0.5, 0.0667], ["N", 0.6667, 0.8333, 0.0667], ["N", 0.5, 0.0, 0.0667], ["N", 0.6667, 0.3333, 0.0667], ["N", 0.8333, 0.6667, 0.0667], ["N", 0.8333, 0.1667, 0.0667], ["Ga", 0.0, 0.5, 0.107], ["Ga", 0.1667, 0.8333, 0.107], ["Ga", 0.0, 0.0, 0.107], ["Ga", 0.1667, 0.3333, 0.107], ["Ga", 0.3333, 0.6667, 0.107], ["Ga", 0.3333, 0.1667, 0.107], ["Ga", 0.5, 0.5, 0.107], ["Ga", 0.6667, 0.8333, 0.107], ["Ga", 0.5, 0.0, 0.107], ["Ga", 0.6667, 0.3333, 0.107], ["Ga", 0.8333, 0.6667, 0.107], ["Ga", 0.8333, 0.1667, 0.107], ["N", 0.1667, 0.6667, 0.1202], ["N", 0.3333, 1.0, 0.1202], ["N", 0.1667, 0.1667, 0.1202], ["N", 0.3333, 0.5, 0.1202], ["N", 0.5, 0.8333, 0.1202], ["N", 0.5, 0.3333, 0.1202], ["N", 0.6667, 0.6667, 0.1202], ["N", 0.8333, 1.0, 0.1202], ["N", 0.6667, 0.1667, 0.1202], ["N", 0.8333, 0.5, 0.1202], ["N", 0.0, 0.8333, 0.1202], ["N", 1.0, 0.3333, 0.1202], ["Ga", 0.1667, 0.6667, 0.1605], ["Ga", 0.3333, 1.0, 0.1605], ["Ga", 0.1667, 0.1667, 0.1605], ["Ga", 0.3333, 0.5, 0.1605], ["Ga", 0.5, 0.8333, 0.1605], ["Ga", 0.5, 0.3333, 0.1605], ["Ga", 0.6667, 0.6667, 0.1605], ["Ga", 0.8333, 1.0, 0.1605], ["Ga", 0.6667, 0.1667, 0.1605], ["Ga", 0.8333, 0.5, 0.1605], ["Ga", 0.0, 0.8333, 0.1605], ["Ga", 1.0, 0.3333, 0.1605], ["N", 0.0, 0.5, 0.1737], ["N", 0.1667, 0.8333, 0.1737], ["N", 0.0, 0.0, 0.1737], ["N", 0.1667, 0.3333, 0.1737], ["N", 0.3333, 0.6667, 0.1737], ["N", 0.3333, 0.1667, 0.1737], ["N", 0.5, 0.5, 0.1737], ["N", 0.6667, 0.8333, 0.1737], ["N", 0.5, 0.0, 0.1737], ["N", 0.6667, 0.3333, 0.1737], ["N", 0.8333, 0.6667, 0.1737], ["N", 0.8333, 0.1667, 0.1737], ["Ga", 0.0, 0.5, 0.214], ["Ga", 0.1667, 0.8333, 0.214], ["Ga", 0.0, 0.0, 0.214], ["Ga", 0.1667, 0.3333, 0.214], ["Ga", 0.3333, 0.6667, 0.214], ["Ga", 0.3333, 0.1667, 0.214], ["Ga", 0.5, 0.5, 0.214], ["Ga", 0.6667, 0.8333, 0.214], ["Ga", 0.5, 0.0, 0.214], ["Ga", 0.6667, 0.3333, 0.214], ["Ga", 0.8333, 0.6667, 0.214], ["Ga", 0.8333, 0.1667, 0.214], ["N", 0.1667, 0.6667, 0.2272], ["N", 0.3333, 1.0, 0.2272], ["N", 0.1667, 0.1667, 0.2272], ["N", 0.3333, 0.5, 0.2272], ["N", 0.5, 0.8333, 0.2272], ["N", 0.5, 0.3333, 0.2272], ["N", 0.6667, 0.6667, 0.2272], ["N", 0.8333, 1.0, 0.2272], ["N", 0.6667, 0.1667, 0.2272], ["N", 0.8333, 0.5, 0.2272], ["N", 0.0, 0.8333, 0.2272], ["N", 1.0, 0.3333, 0.2272], ["H", 0.3333, 1.0, 0.2482], ["H", 0.1667, 0.1667, 0.2482], ["H", 0.3333, 0.5, 0.2482], ["H", 0.5, 0.8333, 0.2482], ["H", 0.6667, 0.6667, 0.2482], ["H", 0.6667, 0.1667, 0.2482], ["H", 0.8333, 0.5, 0.2482], ["H", 0.0, 0.8333, 0.2482], ["H", 1.0, 0.3333, 0.2482], ["O", 0.3686, 0.3493, 0.8097], ["O", 0.6695, 0.8402, 0.9616], ["In", 0.5028, 0.8479, 0.9379], ["O", 0.7424, 0.7181, 0.7108], ["O", 0.4795, 0.494, 0.7572], ["O", 0.8593, 0.3515, 0.914], ["In", 0.8201, 0.1383, 0.8356], ["O", 0.3223, 0.3353, 0.9012], ["O", 0.0485, 0.6386, 0.7947], ["In", 0.1667, 0.6867, 0.9351], ["O", 0.3291, 0.6879, 0.96], ["O", 0.3066, 0.2681, 0.6671], ["Zn", 0.347, 0.5224, 0.6292], ["O", 0.6289, 0.0389, 0.8109], ["O", 0.1772, 0.3472, 0.9625], ["O", 0.5277, 0.8329, 0.8543], ["O", 0.874, 0.4803, 0.704], ["Zn", 0.5285, 0.6799, 0.7664], ["O", 0.6868, 0.982, 0.9143], ["O", 0.6601, 0.8695, 0.7598], ["Zn", 0.9816, 0.3275, 0.6373], ["In", 0.326, 0.6884, 0.8787], ["O", 0.8463, 0.2333, 0.77], ["O", 0.0776, 0.0285, 0.6975], ["Zn", 0.1253, 0.7882, 0.8214], ["In", 0.1294, 0.1501, 0.889], ["O", 0.9973, 0.1685, 0.9148], ["In", 0.6089, 0.2998, 0.867], ["O", 0.9046, 0.2046, 0.7148], ["Zn", 0.338, 0.9922, 0.6318], ["O", 0.3541, 0.5288, 0.8535], ["O", 0.3408, 0.8374, 0.9093], ["O", 0.2874, 0.9566, 0.8056], ["Zn", 0.9488, 0.8016, 0.9416], ["O", 0.8548, 0.1748, 0.9622], ["In", 0.6653, 0.6649, 0.6428], ["In", 0.0153, 0.3351, 0.9381], ["O", 0.3294, 0.1608, 0.616], ["In", 0.0858, 0.2227, 0.6982], ["Zn", 0.1187, 0.9848, 0.7366], ["O", 0.5814, 0.0873, 0.7311], ["O", 0.0205, 0.7752, 0.7284], ["Zn", 0.1875, 0.0153, 0.9448], ["O", 0.1767, 0.3565, 0.6156], ["O", 0.1518, 0.8378, 0.9613], ["O", 0.8421, 0.8453, 0.6576], ["Zn", 0.354, 0.0107, 0.8925], ["O", 0.4341, 0.1112, 0.8532], ["In", 0.6961, 0.8508, 0.8838], ["In", 0.7129, 0.5187, 0.7134], ["Zn", 0.7751, 0.149, 0.6854], ["Zn", 0.2952, 0.3436, 0.7723], ["O", 0.081, 0.5471, 0.7426], ["O", 0.4228, 0.0842, 0.666], ["O", 0.189, 0.0145, 0.9054], ["O", 0.0107, 0.5036, 0.9618], ["O", 0.0109, 0.9968, 0.6153], ["In", 0.4918, 0.5155, 0.8844], ["In", 0.0888, 0.6619, 0.7021], ["O", 0.8068, 0.6441, 0.9636], ["O", 0.2485, 0.4196, 0.711], ["O", 0.9938, 0.7061, 0.6666], ["Zn", 0.5172, 0.8411, 0.6369], ["O", 0.6629, 0.8238, 0.6158], ["Zn", 0.6592, 0.6752, 0.9437], ["Zn", 0.9284, 0.8233, 0.6911], ["In", 0.8425, 0.4972, 0.6488], ["O", 0.3333, 0.6831, 0.6156], ["O", 0.1396, 0.3583, 0.7875], ["O", 0.6748, 0.6766, 0.7993], ["O", 0.2574, 0.2013, 0.7458], ["Zn", 0.4407, 0.9694, 0.7006], ["Zn", 0.9857, 0.8219, 0.6342], ["O", 0.6594, 0.3311, 0.9631], ["O", 0.299, 0.006, 0.7198], ["O", 0.537, 0.1618, 0.9055], ["Zn", 0.7948, 0.8629, 0.7354], ["O", 0.5002, 0.9924, 0.6154], ["Zn", 0.8337, 0.6416, 0.8922], ["Zn", 0.3875, 0.3797, 0.7213], ["Zn", 0.8412, 0.8702, 0.7902], ["Zn", 0.9797, 0.1665, 0.7734], ["O", 0.6464, 0.4196, 0.8281], ["O", 0.1455, 0.5348, 0.9019], ["In", 0.6522, 0.0528, 0.7683], ["O", 0.9958, 0.9807, 0.9599], ["Zn", 0.5183, 0.1684, 0.9446], ["O", 0.3454, 0.1791, 0.9611], ["Zn", 0.6704, 0.153, 0.6337], ["O", 0.5252, 0.3323, 0.7146], ["O", 0.0023, 0.1846, 0.6587], ["O", 0.6511, 0.3177, 0.618], ["O", 0.1385, 0.5506, 0.6676], ["O", 0.9718, 0.6611, 0.9201], ["In", 0.4943, 0.3128, 0.6451], ["O", 0.8109, 0.3, 0.6592], ["O", 0.4987, 0.488, 0.6172], ["O", 0.8269, 0.6491, 0.6171], ["O", 0.7926, 0.7706, 0.9126], ["O", 0.6591, 0.672, 0.8576], ["In", 0.6062, 0.4429, 0.7852], ["O", 0.3179, 0.77, 0.703], ["In", 0.1595, 0.1775, 0.635], ["O", 0.5066, 0.2239, 0.7831], ["O", 0.0175, 0.334, 0.8451], ["O", 0.9091, 0.5851, 0.8621], ["In", 0.5171, 0.6775, 0.8269], ["O", 0.5072, 0.5158, 0.9617], ["Zn", 0.7166, 0.1594, 0.9037], ["O", 0.8362, 0.1534, 0.6148], ["In", 0.884, 0.362, 0.7365], ["O", 0.4736, 0.653, 0.6587], ["In", 0.3232, 0.6003, 0.6883], ["O", 0.4986, 0.0041, 0.9621], ["O", 0.2509, 0.771, 0.8483], ["In", 0.9657, 0.4391, 0.875], ["O", 0.6604, 0.4932, 0.6656], ["O", 0.4962, 0.6856, 0.9053], ["In", 0.8239, 0.4803, 0.9419], ["In", 0.7954, 0.6276, 0.833], ["O", 0.6432, 0.4614, 0.8947], ["O", 0.9567, 0.9826, 0.7575], ["In", 0.1746, 0.5637, 0.781], ["O", 0.1726, 0.1545, 0.8465], ["In", 0.2, 0.3509, 0.8308], ["O", 0.3863, 0.6671, 0.7934], ["Zn", 0.2788, 0.0976, 0.6873], ["O", 0.1666, 0.8308, 0.6178], ["O", 0.9092, 0.0578, 0.8076], ["Zn", 0.1598, 0.6594, 0.6345], ["Zn", 0.848, 0.0189, 0.9413], ["In", 0.4451, 0.1664, 0.7433], ["O", 0.992, 0.4953, 0.6173], ["Zn", 0.9899, 0.9918, 0.837], ["In", 0.3543, 0.1585, 0.8171], ["O", 0.9589, 0.8213, 0.8202], ["O", 0.8671, 0.0107, 0.8631], ["Zn", 0.9715, 0.6512, 0.7597], ["O", 0.7715, 0.4972, 0.7567], ["Zn", 0.8271, 0.9978, 0.6401], ["In", 0.4363, 0.9364, 0.8312], ["O", 0.6556, 0.9985, 0.6618], ["O", 0.7593, 0.2389, 0.8646], ["In", 0.3431, 0.3535, 0.9428]]}, "definitions": "The barrier for holes is the channel's valence edge less the insulator's, and that for electrons is the insulator's conduction edge less the channel's. By our own rule, the glass's valence edge passes over one filled level for every 20 anions, which in oxides usually puts it 0.2 to 0.7 eV under the highest, and with nitrogen can put it further. Its conduction edge passes over up to as many empty levels that are spread over fewer than ten atoms.", "run_times": ["r²SCAN and HSE06 on the channel's crystal (4 atoms): 11 s on 16 vCPUs (Intel Xeon).", "melt, quench and vibrations of the glass with PET-MAD, 6 runs (126 atoms): 2,170 to 3,081 s each on 4 vCPUs (AMD EPYC).", "r²SCAN relaxation of the glass in the DFT code, 6 runs (126 atoms): 197 to 872 s each on 16 vCPUs (AMD EPYC).", "levels of the glass in the DFT code, once with HSE06 and twice with dielectric-dependent PBE0, 6 runs (126 atoms): 428 to 896 s each on 16 vCPUs (AMD EPYC, Intel Xeon).", "melt and quench of the insulator on the channel with PET-MAD, 10 runs (312 atoms): 725 to 1,678 s each on 16 vCPUs (AMD EPYC, Intel Xeon).", "r²SCAN relaxation of the stack in the DFT code, 10 runs (402 atoms): 415 to 850 s each on 16 vCPUs (AMD EPYC, Intel Xeon)."]}